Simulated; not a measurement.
{"formula": "Cu5PtCl12", "space_group": "C2/m", "property": "orbital make-up of the electronic states", "method": {"name": "r²SCAN+U+rVV10 (U = 3 eV on Cu), with Löwdin's projections of the states", "program": "our DFT code", "known_error": "In our tests on eleven compounds of Cr to Ni, VASP's U, which acts on other orbitals than our DFT code's, gave the d states 1 to 9 points more of the valence edge, in one made the lowest empty state another band's, and moved the d states' centre up by up to 0.4 eV and the anion's p down by up to 0.6 in the five where those were compared, while another choice of orbitals often changes a share by 10 to 60% of itself."}, "notes": ["Our DFT code projects the states on free atoms' orbitals, made orthogonal by Löwdin's method, and our own script averages over energy, so counts and shares are approximate.", "A shell's centre is the mean energy of the middle 80% of its filled states, over all its element's atoms, and its marks are the means around their 10% and 90% points. Its count includes its share of the bonds, so a formally empty shell has one too.", "Energies are from the valence-band top, and states are counted down to −12 eV, or −17 for Cl 3p. A shell may have gaps between its marks, so its centre is a mean and needn't be a level. Weight in a distant band can pull a mark far out, and the centre too.", "The U lowers the filled states of the shell that it acts on and raises the empty ones, so these figures depend on its size.", "The shares of the highest filled and the lowest empty state are means over any states that are degenerate with them. Those within 0.3 eV can differ, since a flatter band nearby can outweigh that state.", "The rest of the states lies in shells that aren't named, such as most elements' outer s, or in no orbital, as between the atoms. Most metals' empty p shells aren't projected on, so their neighbours' counts and shares take in part of that weight.", "These states are calculated without spin–orbit coupling, which would split Pt 5d.", "The remaining notes are on the crystal's structure and ground state.", "In our tests on five chlorides and bromides, the gap in r²SCAN with a U was up to 1.5 eV too narrow.", "r²SCAN+U+rVV10 can choose the wrong magnetic order, or give one to a crystal that really has none.", "Where Cu is beyond divalent, the gap and the moments can be false: r²SCAN with a U gave both to LaCuO₃, whose films are paramagnetic metals (Wang et al., arXiv:2504.07369, 2025)."], "caution": "The crystal's structure or ground state is in some doubt; see the notes after the results.", "structure": {"cell": {"a": 6.532, "b": 10.145, "c": 11.686, "beta": 103.37}, "sites": [["Cu", "2a", 0, 0, 0], ["Cu", "4g", 0, 0.3334, 0], ["Cu", "4h", 0, 0.1626, 0.5], ["Pt", "2d", 0, 0.5, 0.5], ["Cl", "4i", 0.1501, 0, 0.3913], ["Cl", "4i", 0.3275, 0, 0.8817], ["Cl", "8j", 0.0889, 0.3385, 0.3784], ["Cl", "8j", 0.1686, 0.1671, 0.1195]], "relaxed_in": "r²SCAN+U+rVV10 (U = 3 eV on Cu)", "starting_structure": "a calculated one from the Alexandria database"}, "values": {"filled_shells": {"Cu 3d": {"electrons_per_atom": 9.6, "centre_eV": -3.27, "lower_mark_eV": -5.7, "upper_mark_eV": -0.9}, "Pt 5d": {"electrons_per_atom": 8.0, "centre_eV": -4.99, "lower_mark_eV": -6.8, "upper_mark_eV": -2.2}, "Cl 3p": {"electrons_per_atom": 5.4, "centre_eV": -3.71, "lower_mark_eV": -6.1, "upper_mark_eV": -1.6}}, "shares_within_0.3_eV_of_the_valence_band_top_percent": {"Cu 3d": 62, "Cl 3p": 34, "Pt 5d": 1, "the rest": 2}, "shares_within_0.3_eV_of_the_conduction_band_bottom_percent": {"Cu 3d": 55, "Cl 3p": 42, "Pt 5d": 1, "the rest": 3}, "shares_of_the_highest_filled_state_percent": {"Cu 3d": 60, "Cl 3p": 34, "Pt 5d": 3, "the rest": 2}, "shares_of_the_lowest_empty_state_percent": {"Cu 3d": 58, "Cl 3p": 40, "the rest": 3}, "other_spins_edge_below_the_valence_band_top_eV": 0.13, "other_spins_edge_above_the_conduction_band_bottom_eV": 0.61, "top_and_bottom_have_opposite_spins": false}, "ground_state": {"method": "r²SCAN+U+rVV10", "program": "our DFT code", "energy_above_hull_meV_per_atom": 23, "magnetic_order": "ferromagnetic", "kind_of_order_is_decided_in_this_method": false}, "notes_on_the_results": {"notes": ["The remaining notes are on the crystal's structure and ground state.", "The crystal's relaxation moved far from the starting structure.", "The magnetic order is undecided, since the lowest states are too close to rank with confidence.", "The electrons with a U may settle in several states, and this is the lowest that a search found in this cell."]}, "run_times": {"this_property": ["Our DFT code, r²SCAN+U+rVV10 single point with density of states (18 atoms, 147 k-points, 605-point k-mesh for the density of states, spin-polarised): 4.3 min on 16 vCPUs (Intel Xeon)."]}}